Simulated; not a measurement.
{"formula": "Sc5SiSe4", "space_group": "I4/m", "property": "Bader charges", "method": {"name": "r²SCAN, with Bader's analysis of the density", "program": "our DFT code", "known_error": "In our tests on over 100 crystals, our DFT code's and VASP's mean charges of an element differed by 0.01 e in the median, and by about 0.3 e at most, in perchlorates, where our DFT code's match a calculation with all the electrons."}, "notes": ["A Bader charge is not an oxidation state: in a salt it's usually smaller, and in an alloy it also counts how the atoms share the space.", "Our own script averages the atoms' charges, and gives any maximum of the density on a bond between two like atoms of a non-metal or metalloid to those atoms.", "Electrons between the atoms, as in an electride, count as an atom's unless the density has a maximum there."], "values": {"mean_charges_e": {"Sc": 1.6, "Si": -2.06, "Se": -1.48}, "mean_basin_volumes_Å3": {"Sc": 11.5, "Si": 30.2, "Se": 29.3}}, "structure": {"cell": {"a": 8.669, "c": 5.45}, "sites": [["Sc", "2a", 0, 0, 0], ["Sc", "8h", 0.2149, 0.4056, 0], ["Si", "2b", 0, 0, 0.5], ["Se", "8h", 0.0971, 0.6974, 0]], "relaxed_in": "r²SCAN", "starting_structure": "a calculated one from the Alexandria database"}, "ground_state": {"method": "r²SCAN", "program": "our DFT code", "energy_above_hull_meV_per_atom": 4, "magnetic_order": "none"}, "run_times": {"this_property": ["Our DFT code, r²SCAN single point with Bader charges (10 atoms, 500 k-points): 20 s on 4 vCPUs (AMD EPYC)."]}}